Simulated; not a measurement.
{"formula": "K3NaNp3Se8", "space_group": "R-3m", "property": "electric field gradients and quadrupole couplings", "method": {"name": "r²SCAN+rVV10", "program": "dft", "known_error": "In our tests on 74 crystals, none a known magnet or with a U, 83 quadrupole couplings lay typically 10% from the measured ones, but small ones can be far off, and in four salts with nearly degenerate d orbitals Fe's Mössbauer splittings were mostly 1.6 to 3 times too large."}, "notes": ["The gradients are for atoms at rest. Vzz is the tensor's principal value of largest size. A coupling is the size of eQVzz/h, for the isotope's tabulated quadrupole moment Q (Stone, IAEA, INDC(NDS)-0833, 2021). A site's number counts its element's sites in the structure's order.", "Spin–orbit coupling is left out, which can move the gradients at and beside Np. In our tests it moved some heavy elements' by next to nothing, and Bi's in Bi₂Se₃ by over half.", "The remaining notes are on the crystal's structure and ground state.", "A partly filled 5f shell has several states in r²SCAN, and a calculation can end in one that is up to 0.1 eV per atom above the lowest, with another gap and another ranking of the magnetic orders.", "The ground state's moments on neptunium are the spins alone, without the orbital moments that spin–orbit coupling brings. The real moments on neptunium, and their order, may be quite different, or they may vanish.", "r²SCAN puts the filled 5f levels of neptunium too high and the empty ones too low, so the real gap may be much wider than r²SCAN's.", "r²SCAN+rVV10 can choose the wrong magnetic order, or give one to a crystal that really has none."], "caution": "The crystal's structure or ground state is in some doubt; see the notes after the results.", "structure": {"cell": {"a": 8.398, "c": 22.497}, "sites": [["K", "9d", 0.5, 0, 0.5], ["Na", "3a", 0, 0, 0], ["Np", "9e", 0.5, 0, 0], ["Se", "6c", 0, 0, 0.2624], ["Se", "18h", 0.1565, 0.8435, 0.5986]], "relaxed_in": "r²SCAN+rVV10", "starting_structure": "a calculated one from the Alexandria database"}, "values": {"sites": {"K": {"Vzz_1e21_V_per_m2": -1.13, "asymmetry": 0.61, "isotope": "39K", "quadrupole_coupling_size_MHz": 1.65, "highest_NQR_line_MHz": 0.874}, "Na": {"Vzz_1e21_V_per_m2": 0.28, "asymmetry": 0.08, "Vzz_axis": "along c", "isotope": "23Na", "quadrupole_coupling_size_MHz": 0.709, "highest_NQR_line_MHz": 0.355}, "Np": {"Vzz_1e21_V_per_m2": null}, "Se1": {"Vzz_1e21_V_per_m2": -1.31, "asymmetry": 0.67}, "Se2": {"Vzz_1e21_V_per_m2": -3.09, "asymmetry": 0.13}}}, "ground_state": {"method": "r²SCAN+rVV10", "program": "dft", "energy_above_hull_meV_per_atom": 53, "magnetic_order": "ferrimagnetic"}, "notes_on_the_results": {"notes": ["In 10²¹ V/m², Vzz comes out as +17.5 (asymmetry 0.76) at Np. That isn't given as a value, since the f shell may be partly filled, and this calculation can't be relied on for which of its orbitals are filled.", "The gradients are those of the magnetic state, whose order, uneven filling of the orbitals or slight distortion can give a site a gradient or an asymmetry that the structure's symmetry forbids. Where it makes a site's atoms differ, the largest is given. Vzz runs from +14.6 to +17.5 at Np. An NQR line leaves out the hyperfine field of that order, which would split it.", "The remaining notes are on the crystal's structure and ground state.", "In its magnetic order, a distortion strains the crystal by up to 0.2%, which is averaged out in the structure that is given."]}, "run_times": {"this_property": ["r²SCAN+rVV10 single point with electric field gradients (15 atoms, 108 k-points, spin-polarised): 5.3 min on 16 vCPUs (AMD EPYC)."]}}